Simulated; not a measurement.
{"formula": "NiGaRhO4", "space_group": "P4_122", "property": "orbital make-up of the electronic states", "method": {"name": "r²SCAN+U (U = 2.4 eV on Ni), with Löwdin's projections of the states", "program": "our DFT code", "known_error": "In our tests on eleven compounds of Cr to Ni, VASP's U, which acts on other orbitals than our DFT code's, gave the d states 1 to 9 points more of the valence edge, in one made the lowest empty state another band's, and moved the d states' centre up by up to 0.4 eV and the anion's p down by up to 0.6 in the five where those were compared, while another choice of orbitals often changes a share by 10 to 60% of itself."}, "notes": ["Our DFT code projects the states on free atoms' orbitals, made orthogonal by Löwdin's method, and our own script averages over energy, so counts and shares are approximate.", "A shell's centre is the mean energy of the middle 80% of its filled states, over all its element's atoms, and its marks are the means around their 10% and 90% points. Its count includes its share of the bonds, so a formally empty shell has one too.", "What a shell has below the lowest energy that is counted, as in the 2s bands of N, O and F, is left out, so its count can be short.", "Energies are from the valence-band top, and states are counted down to −12 eV, or −17 for Ga 4s. A shell may have gaps between its marks, so its centre is a mean and needn't be a level. Weight in a distant band can pull a mark far out, and the centre too.", "The U lowers the filled states of the shell that it acts on and raises the empty ones, so these figures depend on its size.", "The shares of the highest filled and the lowest empty state are means over any states that are degenerate with them. Those within 0.3 eV can differ, since a flatter band nearby can outweigh that state.", "The rest of the states lies in shells that aren't named, such as most elements' outer s, or in no orbital, as between the atoms. Most metals' empty p shells aren't projected on, so their neighbours' counts and shares take in part of that weight.", "The remaining notes are on the crystal's structure and ground state.", "In our tests on oxides of divalent Mn or Ni, the gap in r²SCAN with a U was mostly too narrow, by up to 1.8 eV.", "r²SCAN+U can choose the wrong magnetic order, or give one to a crystal that really has none."], "structure": {"cell": {"a": 5.918, "c": 8.356}, "sites": [["Ni", "4a", 0, 0.2412, 0], ["Ga", "4c", 0.2519, 0.2519, 0.375], ["Rh", "4b", 0.5, 0.2446, 0], ["O", "8d", 0.0051, 0.2526, 0.7533], ["O", "8d", 0.2512, 0.4876, 0.9945]], "relaxed_in": "r²SCAN+U (U = 2.4 eV on Ni)", "starting_structure": "a calculated one from the Open Quantum Materials Database"}, "values": {"filled_shells": {"Ni 3d": {"electrons_per_atom": 8.2, "centre_eV": -3.41, "lower_mark_eV": -6.2, "upper_mark_eV": -1.8}, "Ga 4s": {"electrons_per_atom": 0.5, "centre_eV": -7.31, "lower_mark_eV": -8.5, "upper_mark_eV": -2.8}, "Ga 4p": {"electrons_per_atom": 0.7, "centre_eV": -5.47, "lower_mark_eV": -7.1, "upper_mark_eV": -1.8}, "Rh 4d": {"electrons_per_atom": 7.3, "centre_eV": -2.35, "lower_mark_eV": -6.4, "upper_mark_eV": -0.4}, "O 2p": {"electrons_per_atom": 5.0, "centre_eV": -4.54, "lower_mark_eV": -7.0, "upper_mark_eV": -1.6}}, "shares_within_0.3_eV_of_the_valence_band_top_percent": {"Rh 4d": 66, "O 2p": 30, "Ni 3d": 2, "the rest": 2}, "shares_within_0.3_eV_of_the_conduction_band_bottom_percent": {"Rh 4d": 52, "O 2p": 19, "Ga 4s": 7, "Ga 4p": 5, "Ni 3d": 4, "the rest": 13}, "shares_of_the_highest_filled_state_percent": {"Rh 4d": 65, "O 2p": 33, "the rest": 1}, "shares_of_the_lowest_empty_state_percent": {"Rh 4d": 51, "O 2p": 16, "Ga 4s": 8, "Ga 4p": 6, "Ni 3d": 5, "the rest": 14}}, "ground_state": {"method": "r²SCAN+U", "program": "our DFT code", "energy_above_hull_meV_per_atom": 0, "magnetic_order": "antiferromagnetic"}, "run_times": {"this_property": ["Our DFT code, r²SCAN+U single point with density of states (56 atoms, 3×3×3 k-mesh, 7×7×7 k-mesh for the density of states, spin-polarised): 5.3 min on 16 vCPUs (AMD EPYC)."]}}